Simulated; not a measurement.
{"formula": "Rh3PdZn4", "space_group": "P4/mmm", "property": "optical response and colour of a metal", "method": {"name": "r²SCAN", "program": "dft", "known_error": "In our tests on 21 metals, its reflectance near 633 nm missed the measured one by 4 percentage points in the median, but by 19 to 28 in copper, TiN and AuAl₂, and in an earlier test by 38 in VN."}, "notes": ["The spectrum is that of independent particles, without local fields or spin–orbit coupling. The free electrons' damping isn't calculated, but taken as 0.1 eV. The transitions between bands are smeared by 0.1 eV, and their lifetimes, which would smooth peaks and dips, are left out.", "A reflectance is a flat surface's at normal incidence, and the colour is that of its mirror reflection in daylight. They and ε are means over polarisations. The film is free-standing and has that mean ε, and the sunlight is AM1.5G. The sphere is far smaller than the wavelength, and a value for a range is a mean over photon energy.", "The lowest plasmon is taken as the first energy at which ε₁ rises through zero with an ε₂ under 2, or under 5 if that zero is sharp. The strongest peak of energy loss can lie far higher. Over 8 eV ε₁ often grazes zero, so the plasmon can be many eV wide, and another zero could have counted. Its energy hasn't been tested against measurement."], "values": {"unscreened_plasma_energy_of_free_electrons_eV": 5.97, "least_unscreened_plasma_energy_over_polarisations_eV": 5.19, "polarisation_of_plasmon_and_onset": "across c", "lowest_plasmon_eV": 19.08, "interband_onset_eV": null, "reflectance_percent": {"450 nm": 52, "550 nm": 53, "633 nm": 53, "650 nm": 53}, "permittivity_at_633_nm": {"ε1": -2.4, "ε2": 16}, "interband_ε2": {"0.5 eV": 38, "0.75 eV": 23, "1 eV": 19, "1.25 eV": 15, "1.5 eV": 15, "2 eV": 15, "3 eV": 11, "5 eV": 5.2}, "plasmonic_quality_−ε1/ε2_at_633_nm": 0.15, "colour_CIELAB": {"L*": 78, "a*": 0, "b*": 1, "C*": 1}, "sunlight_absorbed_by_an_opaque_piece_percent": 37, "daylight_through_a_10_nm_film_percent": 28, "width_of_hyperbolic_range_eV": 0.0, "absorption_of_a_small_sphere_in_water_um2_per_um3": {"400 to 700 nm": 20, "700 to 1350 nm": 6.9}, "mean_interband_ε2_from_800_to_2500_nm": 20}, "structure": {"cell": {"a": 2.999, "c": 11.95}, "sites": [["Rh", "1a", 0, 0, 0], ["Rh", "2g", 0, 0, 0.2484], ["Pd", "1b", 0, 0, 0.5], ["Zn", "2h", 0.5, 0.5, 0.1238], ["Zn", "2h", 0.5, 0.5, 0.3695]], "relaxed_in": "r²SCAN", "starting_structure": "a calculated one from the Alexandria database"}, "ground_state": {"method": "r²SCAN", "program": "dft", "energy_above_hull_meV_per_atom": 1, "magnetic_order": "none"}, "notes_on_the_results": {"notes": ["The free electrons' plasma energy is 5.97 eV (6.3 across c and 5.2 along c). The plasmon is given for light polarised across c, where the crystal conducts best. That polarisation's ε₁ first rises through zero at 4.46 eV, but with an ε₂ of 5.1 that is too damped to count as a plasmon. The lowest zero that is sharp, or has little loss, is the plasmon at 19.08 eV.", "Up to 8 eV, the mean ε₂ of the transitions between bands has a local peak of 7.0 at 5.6 eV. For light polarised across c, the ε₂ of the transitions between bands is already over 1 at 0.3 eV, the lowest energy that is looked at, so no onset is given. A clear window, in which it stays under 1 just above the plasmon, is looked for only where the plasmon lies under 5 eV.", "At 633 nm, depending on the polarisation, it reflects 54% across c and 51% along c, a contrast of 2 points by the unrounded values.", "Between 0.5 and 5 eV, a small sphere of it in water absorbs with its most prominent peak at 4.32 eV, where its cross-section for each volume is 70 μm² per μm³ and ε is −1.7 + 5.3i for the polarisation that absorbs most. The sphere's plasmon needs ε₁ near −3.5 and a small ε₂.", "From 5.65 eV to 5.87 eV, ε₁ is negative for one polarisation and positive for another, and that is the widest of several such stretches. But to count as hyperbolic it has to be larger in size than ε₂ in both, and no such range is 0.05 eV wide. Within that stretch it comes nearest at 5.75 eV, where ε is 0.81 + 7.1i across c and −0.75 + 6.4i along c."]}, "run_times": {"this_property": ["r²SCAN single point with independent-particle optics (8 atoms, 600 k-points, 300-point k-mesh for the optics, 116 bands, k·p interpolation between the k-points): 74 s on 4 vCPUs (AMD EPYC)."]}}